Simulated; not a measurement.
{"formula": "ZnSe", "space_group": "R3m", "property": "orbital make-up of the electronic states", "method": {"name": "r²SCAN, with Löwdin's projections of the states", "program": "our DFT code", "known_error": "In our tests on 61 crystals, our DFT code and VASP agreed within 0.05 eV on a centre and 1 point on a share nine times in ten, but another choice of orbitals often changes a share by 10 to 60% of itself, and typically moves a centre by 0.1 eV, or by 0.3 for an early metal's d and 0.7 for a metal's p."}, "notes": ["Our DFT code projects the states on free atoms' orbitals, made orthogonal by Löwdin's method, and our own script averages over energy, so counts and shares are approximate.", "A shell's centre is the mean energy of the middle 80% of its filled states, over all its element's atoms, and its marks are the means around their 10% and 90% points. Its count includes its share of the bonds, so a formally empty shell has one too.", "In our tests against measurement (in arXiv:1505.05245 and arXiv:2007.11150), r²SCAN put the d states of Zn and Cd 1.6 to 3.2 eV too high.", "Energies are from the valence-band top, and states are counted down to −17 eV. A shell may have gaps between its marks, so its centre is a mean and needn't be a level. Weight in a distant band can pull a mark far out, and the centre too.", "The shares of the highest filled and the lowest empty state are means over any states that are degenerate with them. Those within 0.3 eV can differ, since a flatter band nearby can outweigh that state.", "These states are calculated without spin–orbit coupling, which would split Se 4p.", "The remaining notes are on the crystal's structure and ground state.", "The gap in r²SCAN is typically 20 to 30% too narrow, by our tests."], "caution": "Some of these results are doubtful; see the notes after them.", "values": {"filled_shells": {"Zn 3d": {"electrons_per_atom": 10.0, "centre_eV": -6.42, "lower_mark_eV": -6.6, "upper_mark_eV": -5.9}, "Se 4p": {"electrons_per_atom": 5.2, "centre_eV": -2.49, "lower_mark_eV": -5.5, "upper_mark_eV": -0.9}}, "shares_within_0.3_eV_of_the_valence_band_top_percent": {"Se 4p": 91, "Zn 3d": 7, "the rest": 2}, "shares_within_0.3_eV_of_the_conduction_band_bottom_percent": {"Se 4p": 7, "the rest": 93}, "shares_of_the_highest_filled_state_percent": {"Se 4p": 91, "Zn 3d": 7, "the rest": 1}, "shares_of_the_lowest_empty_state_percent": {"the rest": 100}}, "structure": {"cell": {"a": 4.002, "c": 29.531}, "sites": [["Zn", "3a", 0, 0, 0], ["Zn", "3a", 0, 0, 0.2224], ["Zn", "3a", 0, 0, 0.4446], ["Se", "3a", 0, 0, 0.0833], ["Se", "3a", 0, 0, 0.3054], ["Se", "3a", 0, 0, 0.5279]], "relaxed_in": "r²SCAN", "starting_structure": "a calculated one from the Alexandria database"}, "ground_state": {"method": "r²SCAN", "program": "our DFT code", "energy_above_hull_meV_per_atom": 0, "magnetic_order": "none"}, "notes_on_the_results": {"notes": ["The rest of the states lies in shells that aren't named, such as most elements' outer s, or in no orbital, as between the atoms. At the conduction-band bottom it is so large that the named shells are a poor description. Most metals' empty p shells aren't projected on, so their neighbours' counts and shares take in part of that weight."]}, "run_times": {"this_property": ["Our DFT code, r²SCAN single point with density of states (6 atoms, 7×7×7 k-mesh, 16×16×16 k-mesh for the density of states): 22 s on 16 vCPUs (AMD EPYC)."]}}